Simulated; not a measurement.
{"formula": "Ni5PdSe12", "space_group": "C2/m", "property": "band gap", "method": {"name": "HSE06, without phonons or spin–orbit coupling", "program": "dft", "known_error": "In our tests HSE06 closed several narrow gaps, of up to 0.3 eV, and an optical one of 0.75 eV. A zero can also be false where the real crystal has a lower symmetry."}, "notes": ["The calculation keeps the crystal's symmetry, so it could miss a gap that needs orbitals or charges to order, or atoms to pair."], "values": {"band_gap_eV": 0.0}, "structure": {"cell": {"a": 6.153, "b": 10.658, "c": 10.637, "beta": 101.05}, "sites": [["Ni", "2a", 0, 0, 0], ["Ni", "4g", 0, 0.3331, 0], ["Ni", "4h", 0, 0.1667, 0.5], ["Pd", "2d", 0, 0.5, 0.5], ["Se", "4i", 0.1108, 0, 0.3785], ["Se", "4i", 0.2954, 0, 0.8839], ["Se", "8j", 0.134, 0.3256, 0.3783], ["Se", "8j", 0.2059, 0.1664, 0.1174]], "relaxed_in": "r²SCAN+rVV10", "starting_structure": "a calculated one from the Alexandria database"}, "ground_state": {"method": "r²SCAN+rVV10", "program": "dft", "energy_above_hull_meV_per_atom": 16, "band_gap_eV": 0.0, "magnetic_order": "none"}, "run_times": {"this_property": ["HSE06 single point with band energies (18 atoms, 54 k-points, bands at 14 k-points): 59 s on 16 vCPUs (AMD EPYC).", "HSE06 single point (18 atoms, 54 k-points): 58 s on 16 vCPUs (Intel Xeon).", "Together these used 31 vCPU-minutes."]}}